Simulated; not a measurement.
{"material": "VPt₂ on GaN(10-10)", "family": "contacts to nitride semiconductors", "design": {"semiconductor": "GaN", "face": "(10-10)", "contact": "VPt2"}, "name": "VPt₂ on GaN(10-10)", "semiconductor": "GaN", "semiconductor_face": "(10-10)", "contact": "VPt2", "contact_structure": "relaxed from COD 1538092", "contact_space_group": "Immm", "spin": "none, so any magnetic order is left out", "terminating_element": null, "segregated_element": null, "method": "Periodic cells of alternating semiconductor and contact, each with two interfaces and its own orientation of the contact, which takes the strain. The learned potential PET-MAD chose each cell's endings and arrangement. Our DFT code then relaxed all but the semiconductor's middle in r²SCAN (PAW, 480 eV). A barrier joins r²SCAN's Fermi level to the bulk's HSE06 band edges through the electrostatic potential in that middle, with spin–orbit coupling in the valence edge. It and the interface energy are means of the cell's two interfaces. The interface energy is against the bulk semiconductor and the strained contact, whose strain energy is the learned potential's, at the chemical potentials given, which are in the middle of any range that is left free, and against the pure element for any added atoms. That with no reservoir has each cell at the potentials that favour it least, of those that the two crystals allow. A relaxation has settled once its forces are under 0.12 eV/Å and the next step promises under 0.03 eV, or once they are under 0.35 eV/Å and two steps have gained under 0.03 eV.", "check_against_measurements": {"summary": "This method failed its comparison with measurements on such contacts. Against published electron barriers of 13 contacts on GaN and AlN, it was 1.16 eV off (root mean square), though studies of n-type and p-type layers differ by more than that among themselves. Within one study, the difference between two contacts was 1.00 eV off, which is worse than the 0.42 eV of predicting none. AlGaN₂, BN, most compounds and interface energies are unchecked. That comparison came before the search was made to favour stoichiometric faces, and a rerun of most of its cases was still worse than predicting none. The calculated gaps of GaN and AlN are 3.15 and 5.61 eV, against a measured 3.43 (Liu et al., MRS Proceedings) and 6.02 (Physical Review B 82, 075208, 2010). So these values are this method's, and aren't known to be a real contact's.", "properties": {}}, "notes": ["every interface is clean and at 0 K; the search lets the outer 3 to 4 Å of each crystal mix, which for a reactive metal can take up most or all of the contact, as that may be only 11 Å thick", "the search is short and can miss the lowest arrangement, and the barriers have no image lowering or band bending", "the k-mesh is shifted to leave out the zone's centre, so states at a band's very edge aren't sampled; a negative barrier means that the Fermi level lies in the band, and its size is rough", "VASP supplied the band edges' small steps from the k-mesh to the true extrema, and the spin–orbit shift", "in choosing the cells, any more or less N than a stoichiometric face has was priced at whichever end of the semiconductor's range of chemical potentials favours it least"], "electron_barrier_eV": 0.82, "hole_barrier_eV": 2.34, "hse06_band_gap_eV": 3.15, "interface_energy_J_per_m2": 1.95, "interface_energy_with_no_reservoir_J_per_m2": 2.09, "values_are": "means over the cells", "cells_without_a_result": 0, "barrier_standard_error_eV": 0.24, "barrier_standard_error_is": "from these cells' scatter", "chemical_potentials_against_the_elements_eV": {"Ga": -0.65, "N": -0.65, "V": -0.9, "Pt": -0.45}, "cells": [{"contact_face": "(011)", "contact_strains_percent": [0.2, -0.8], "area_angstrom2": 49.7, "formula": "Ga48N48Pt32V16", "electron_barrier_eV": 1.06, "hole_barrier_eV": 2.1, "interface_energy_J_per_m2": 2.1, "k_mesh": [4, 4, 1], "largest_force_eV_per_angstrom": 0.068, "relaxation_settled": true, "thickest_mixed_layer_angstrom": 0.0, "contact_atoms": 48, "contact_atoms_over_3.6_angstrom_from_the_semiconductors": 36, "structure_from_the_learned_potential": {"lattice_angstrom": [[3.188, 5.194, 0.0], [-6.377, 5.194, 0.0], [-1.146, -2.781, 36.705]], "species": ["Pt", "Pt", "Pt", "Pt", "Pt", "Pt", "Pt", "Pt", "V", "V", "Ga", "Ga", "Ga", "N", "N", "N", "N", "N", "Ga", "Ga", "N", "Ga", "Ga", "Ga", "N", "N", "Ga", "N", "N", "N", "N", "Ga", "Ga", "Ga", "Ga", "N", "Ga", "N", "Ga", "N", "Ga", "N", "Ga", "N", "Ga", "N", "Ga", "N", "Ga", "N", "Ga", "N", "Ga", "N", "Ga", "N", "Ga", "N", "Ga", "N", "Ga", "N", "Ga", "N", "Ga", "N", "Ga", "N", "Ga", "N", "Ga", "N", "Ga", "N", "Ga", "N", "Ga", "N", "Ga", "N", "Ga", "N", "Ga", "Ga", "Ga", "N", "N", "N", "N", "Ga", "N", "Ga", "N", "Ga", "Ga", "N", "Ga", "N", "Ga", "N", "N", "N", "Ga", "N", "Ga", "Ga", "V", "V", "Pt", "Pt", "Pt", "Pt", "Pt", "Pt", "Pt", "Pt", "V", "V", "V", "V", "Pt", "Pt", "Pt", "Pt", "Pt", "Pt", "Pt", "Pt", "V", "V", "V", "V", "Pt", "Pt", "Pt", "Pt", "Pt", "Pt", "Pt", "Pt", "V", "V", "V", "V"], "cartesian_positions_angstrom": [[1.63, 4.226, -13.739], [-4.0, 6.71, -13.715], [0.854, 6.769, -13.696], [-3.188, 4.183, -13.65], [-0.744, 3.471, -12.576], [-2.363, 8.607, -12.56], [-1.463, 6.066, -12.528], [0.069, 0.799, -12.24], [1.492, 2.794, -11.78], [-3.208, 2.81, -11.594], [1.685, 5.303, -10.249], [-4.846, 5.268, -10.208], [-1.6, 5.201, -10.21], [-1.471, 8.479, -10.138], [-1.751, 3.216, -10.14], [1.606, 3.276, -10.031], [-3.199, 5.864, -9.266], [0.028, 5.794, -9.242], [-3.096, 7.8, -9.235], [-0.09, 2.592, -9.224], [-0.005, 0.651, -9.12], [-0.016, 7.734, -9.013], [-3.196, 5.216, -7.386], [0.011, 5.165, -7.365], [-0.022, 3.223, -7.388], [-3.169, 8.419, -7.387], [-3.19, 10.375, -7.318], [-3.191, 3.254, -7.28], [-1.59, 5.831, -6.468], [-4.776, 5.832, -6.441], [1.584, 5.824, -6.432], [-4.783, 7.785, -6.465], [-1.611, 7.786, -6.401], [-1.581, 2.587, -6.402], [-1.594, 5.198, -4.601], [-1.591, 3.244, -4.594], [-4.779, 5.201, -4.59], [-1.599, 8.436, -4.592], [1.592, 5.186, -4.585], [1.594, 3.231, -4.625], [-3.188, 2.599, -3.682], [0.0, 5.836, -3.682], [-3.188, 7.792, -3.682], [-3.188, 5.836, -3.682], [0.0, 2.599, -3.682], [0.0, 0.642, -3.682], [0.0, 5.196, -1.841], [0.0, 3.239, -1.841], [-3.188, 5.196, -1.841], [-3.188, 3.239, -1.841], [0.0, 0.002, -1.841], [-3.188, 8.433, -1.841], [-1.594, 2.599, -0.92], [1.594, 5.836, -0.92], [-1.594, 7.792, -0.92], [-1.594, 5.836, -0.92], [1.594, 2.599, -0.92], [-4.783, 5.836, -0.92], [1.594, 5.196, 0.92], [1.594, 3.239, 0.92], [-1.594, 5.196, 0.92], [-1.594, 3.239, 0.92], [-4.783, 5.196, 0.92], [-1.594, 8.433, 0.92], [0.0, 2.599, 1.841], [0.0, 0.642, 1.841], [-3.188, 2.599, 1.841], [0.0, 5.836, 1.841], [-3.188, 7.792, 1.841], [-3.188, 5.836, 1.841], [0.0, 0.002, 3.682], [-3.188, 8.433, 3.682], [0.0, 5.196, 3.682], [0.0, 3.239, 3.682], [-3.188, 5.196, 3.682], [-3.188, 3.239, 3.682], [1.598, 2.604, 4.589], [-4.787, 5.839, 4.598], [-1.595, 2.592, 4.585], [1.596, 5.832, 4.622], [-1.596, 7.797, 4.598], [-1.593, 5.842, 4.593], [-1.587, 5.192, 6.402], [-4.795, 5.194, 6.412], [1.602, 5.196, 6.46], [1.604, 3.243, 6.437], [-1.6, 3.235, 6.435], [-1.596, 8.434, 6.464], [-3.191, 5.848, 7.302], [0.007, 2.597, 7.318], [-0.018, 5.831, 7.365], [0.007, 7.77, 7.345], [0.024, 0.641, 7.401], [-3.2, 7.813, 7.384], [-3.192, 5.136, 9.05], [0.012, 3.28, 9.12], [-0.067, 5.213, 9.198], [-3.166, 3.205, 9.221], [-6.289, 5.208, 9.247], [-3.213, 8.469, 9.255], [1.575, 5.856, 10.014], [-1.706, 5.813, 10.111], [-1.592, 7.824, 10.166], [-4.627, 5.86, 10.172], [-1.511, 2.729, 10.173], [1.513, 2.67, 10.229], [-3.125, 5.944, 11.608], [1.711, 5.875, 11.821], [-0.049, 2.702, 12.313], [-5.604, 5.227, 12.592], [-0.8, 5.275, 12.587], [-1.662, 7.853, 12.631], [-3.153, 4.54, 13.688], [-4.009, 7.133, 13.723], [-2.349, 1.987, 13.75], [1.576, 4.461, 13.796], [-0.048, 1.237, 14.879], [-0.846, 3.826, 14.885], [-1.66, 6.405, 14.934], [-2.476, 9.012, 14.915], [0.655, 5.691, 16.1], [-3.343, 3.094, 16.074], [-4.124, 5.68, 16.082], [1.448, 3.067, 16.118], [-1.679, 4.994, 17.189], [-2.47, 7.593, 17.204], [-3.272, 10.196, 17.186], [-0.884, 2.397, 17.197], [-4.942, 6.849, 18.378], [0.632, 4.278, 18.363], [-0.161, 6.861, 18.377], [-4.145, 4.266, 18.36], [-1.04, 0.932, 19.563], [-1.839, 3.534, 19.541], [-2.634, 6.134, 19.554], [-3.432, 8.728, 19.548], [-0.186, 5.445, 20.66], [-0.967, 8.031, 20.664], [-4.969, 5.431, 20.644], [0.617, 2.858, 20.636], [-3.466, 7.293, 21.854], [2.121, 4.688, 21.852], [-1.843, 2.143, 21.838], [-2.653, 4.732, 21.803]]}, "structure_relaxed_in_r2scan": {"lattice_angstrom": [[3.188, 5.194, 0.0], [-6.377, 5.194, 0.0], [-1.13, -2.72, 36.652]], "species": ["Pt", "Pt", "Pt", "Pt", "Pt", "Pt", "Pt", "Pt", "V", "V", "Ga", "Ga", "Ga", "N", "N", "N", "N", "N", "Ga", "Ga", "N", "Ga", "Ga", "Ga", "N", "N", "Ga", "N", "N", "N", "N", "Ga", "Ga", "Ga", "Ga", "N", "Ga", "N", "Ga", "N", "Ga", "N", "Ga", "N", "Ga", "N", "Ga", "N", "Ga", "N", "Ga", "N", "Ga", "N", "Ga", "N", "Ga", "N", "Ga", "N", "Ga", "N", "Ga", "N", "Ga", "N", "Ga", "N", "Ga", "N", "Ga", "N", "Ga", "N", "Ga", "N", "Ga", "N", "Ga", "N", "Ga", "N", "Ga", "Ga", "Ga", "N", "N", "N", "N", "Ga", "N", "Ga", "N", "Ga", "Ga", "N", "Ga", "N", "Ga", "N", "N", "N", "Ga", "N", "Ga", "Ga", "V", "V", "Pt", "Pt", "Pt", "Pt", "Pt", "Pt", "Pt", "Pt", "V", "V", "V", "V", "Pt", "Pt", "Pt", "Pt", "Pt", "Pt", "Pt", "Pt", "V", "V", "V", "V", "Pt", "Pt", "Pt", "Pt", "Pt", "Pt", "Pt", "Pt", "V", "V", "V", "V"], "cartesian_positions_angstrom": [[1.627, 4.157, -13.728], [-4.024, 6.655, -13.677], [0.887, 6.71, -13.676], [-3.189, 4.126, -13.634], [-0.763, 3.435, -12.517], [-2.362, 8.554, -12.546], [-1.464, 6.024, -12.562], [0.052, 0.758, -12.246], [1.47, 2.764, -11.763], [-3.228, 2.741, -11.63], [1.692, 5.305, -10.25], [-4.859, 5.268, -10.211], [-1.609, 5.223, -10.23], [-1.474, 8.494, -10.105], [-1.731, 3.246, -10.119], [1.602, 3.295, -10.014], [-3.208, 5.882, -9.266], [0.031, 5.83, -9.249], [-3.099, 7.817, -9.235], [-0.09, 2.605, -9.218], [-0.008, 0.67, -9.102], [-0.01, 7.775, -9.026], [-3.196, 5.232, -7.404], [0.014, 5.188, -7.391], [-0.016, 3.244, -7.366], [-3.172, 8.432, -7.364], [-3.192, 10.387, -7.322], [-3.187, 3.272, -7.267], [-1.589, 5.843, -6.469], [-4.774, 5.843, -6.434], [1.582, 5.839, -6.423], [-4.783, 7.794, -6.466], [-1.608, 7.797, -6.409], [-1.579, 2.6, -6.407], [-1.594, 5.202, -4.615], [-1.59, 3.248, -4.582], [-4.778, 5.202, -4.6], [-1.598, 8.438, -4.581], [1.59, 5.19, -4.595], [1.594, 3.235, -4.61], [-3.188, 2.599, -3.682], [0.0, 5.836, -3.682], [-3.188, 7.792, -3.682], [-3.188, 5.836, -3.682], [0.0, 2.599, -3.682], [0.0, 0.642, -3.682], [0.0, 5.196, -1.841], [0.0, 3.239, -1.841], [-3.188, 5.196, -1.841], [-3.188, 3.239, -1.841], [0.0, 0.002, -1.841], [-3.188, 8.433, -1.841], [-1.594, 2.599, -0.92], [1.594, 5.836, -0.92], [-1.594, 7.792, -0.92], [-1.594, 5.836, -0.92], [1.594, 2.599, -0.92], [-4.783, 5.836, -0.92], [1.594, 5.196, 0.92], [1.594, 3.239, 0.92], [-1.594, 5.196, 0.92], [-1.594, 3.239, 0.92], [-4.783, 5.196, 0.92], [-1.594, 8.433, 0.92], [0.0, 2.599, 1.841], [0.0, 0.642, 1.841], [-3.188, 2.599, 1.841], [0.0, 5.836, 1.841], [-3.188, 7.792, 1.841], [-3.188, 5.836, 1.841], [0.0, 0.002, 3.682], [-3.188, 8.433, 3.682], [0.0, 5.196, 3.682], [0.0, 3.239, 3.682], [-3.188, 5.196, 3.682], [-3.188, 3.239, 3.682], [1.599, 2.603, 4.599], [-4.788, 5.839, 4.586], [-1.597, 2.593, 4.596], [1.597, 5.833, 4.611], [-1.596, 7.798, 4.612], [-1.593, 5.843, 4.583], [-1.59, 5.197, 6.409], [-4.8, 5.197, 6.417], [1.601, 5.197, 6.465], [1.606, 3.245, 6.431], [-1.604, 3.24, 6.429], [-1.599, 8.435, 6.467], [-3.198, 5.854, 7.284], [0.006, 2.601, 7.326], [-0.015, 5.839, 7.342], [0.006, 7.776, 7.368], [0.019, 0.645, 7.387], [-3.203, 7.815, 7.407], [-3.205, 5.141, 9.054], [0.013, 3.289, 9.107], [-0.068, 5.218, 9.194], [-3.169, 3.214, 9.235], [-6.288, 5.212, 9.262], [-3.215, 8.472, 9.266], [1.567, 5.886, 9.996], [-1.711, 5.822, 10.046], [-1.593, 7.812, 10.183], [-4.629, 5.873, 10.164], [-1.5, 2.743, 10.182], [1.502, 2.67, 10.253], [-3.083, 5.941, 11.632], [1.738, 5.85, 11.808], [-0.042, 2.687, 12.308], [-5.598, 5.184, 12.531], [-0.802, 5.261, 12.583], [-1.683, 7.823, 12.639], [-3.166, 4.527, 13.658], [-4.058, 7.116, 13.7], [-2.337, 1.974, 13.703], [1.576, 4.457, 13.773], [-0.053, 1.238, 14.871], [-0.831, 3.801, 14.847], [-1.679, 6.37, 14.91], [-2.491, 9.0, 14.881], [0.642, 5.681, 16.059], [-3.354, 3.075, 16.033], [-4.121, 5.663, 16.048], [1.457, 3.053, 16.101], [-1.691, 4.978, 17.163], [-2.481, 7.586, 17.173], [-3.276, 10.186, 17.166], [-0.893, 2.387, 17.155], [-4.927, 6.842, 18.348], [0.617, 4.269, 18.338], [-0.154, 6.847, 18.351], [-4.148, 4.262, 18.334], [-1.028, 0.925, 19.519], [-1.823, 3.526, 19.51], [-2.616, 6.138, 19.522], [-3.417, 8.724, 19.53], [-0.184, 5.447, 20.634], [-0.948, 8.038, 20.648], [-4.95, 5.429, 20.623], [0.615, 2.857, 20.598], [-3.476, 7.308, 21.845], [2.133, 4.681, 21.811], [-1.825, 2.129, 21.814], [-2.631, 4.754, 21.767]]}}, {"contact_face": "(011)", "contact_strains_percent": [4.1, -4.5], "area_angstrom2": 49.7, "formula": "Ga50N50Pt32V18", "electron_barrier_eV": 0.57, "hole_barrier_eV": 2.58, "interface_energy_J_per_m2": 1.8, "rough_electron_barriers_at_the_semiconductors_upper_and_lower_faces_from_the_field_in_its_middle_eV": [0.63, 0.52], "k_mesh": [6, 4, 1], "largest_force_eV_per_angstrom": 0.027, "relaxation_settled": true, "thickest_mixed_layer_angstrom": 0.3, "contact_atoms": 50, "contact_atoms_over_3.6_angstrom_from_the_semiconductors": 33, "structure_from_the_learned_potential": {"lattice_angstrom": [[0.0, 5.194, 0.0], [-9.565, 0.0, 0.0], [-2.91, 1.085, 38.284]], "species": ["Pt", "Pt", "Pt", "Pt", "Pt", "Pt", "Pt", "Pt", "V", "V", "V", "Ga", "N", "Ga", "N", "N", "Ga", "N", "Ga", "N", "Ga", "Ga", "N", "N", "Ga", "N", "N", "Ga", "Ga", "N", "Ga", "Ga", "N", "Ga", "N", "N", "N", "N", "Ga", "Ga", "Ga", "Ga", "N", "Ga", "N", "Ga", "N", "Ga", "N", "Ga", "N", "Ga", "N", "Ga", "N", "Ga", "N", "Ga", "N", "Ga", "N", "Ga", "N", "Ga", "N", "Ga", "N", "Ga", "N", "Ga", "N", "Ga", "N", "Ga", "N", "Ga", "N", "Ga", "N", "Ga", "N", "Ga", "N", "Ga", "N", "Ga", "N", "Ga", "N", "Ga", "Ga", "Ga", "N", "N", "N", "N", "Ga", "N", "N", "Ga", "Ga", "Ga", "N", "Ga", "Ga", "N", "N", "N", "N", "V", "Ga", "Ga", "Pt", "V", "V", "Pt", "Pt", "Pt", "Pt", "Pt", "Pt", "Pt", "V", "V", "V", "V", "Pt", "Pt", "Pt", "Pt", "Pt", "Pt", "Pt", "Pt", "V", "V", "V", "V", "Pt", "Pt", "Pt", "Pt", "Pt", "Pt", "Pt", "Pt", "V", "V", "V", "V"], "cartesian_positions_angstrom": [[-7.423, 2.432, -15.682], [-1.738, 4.182, -15.606], [-2.035, 1.539, -15.212], [-7.436, -0.106, -15.17], [-4.939, 1.162, -14.871], [-9.387, 3.189, -13.879], [-3.494, 3.322, -13.734], [-6.296, 3.292, -13.474], [-9.556, 0.492, -13.108], [-3.231, 0.429, -13.031], [-6.348, 0.456, -12.79], [-1.588, 2.779, -12.19], [-1.568, 0.626, -12.074], [-8.035, 2.687, -11.93], [-8.051, 0.642, -11.944], [-4.716, 0.62, -11.828], [-4.742, 2.633, -11.787], [-1.599, 3.223, -10.236], [-1.592, 5.181, -10.171], [-7.983, 3.231, -10.091], [-7.989, 5.178, -10.084], [-4.766, 5.163, -10.004], [-4.772, 3.225, -9.992], [-0.026, 0.628, -9.223], [-0.035, 2.585, -9.221], [-3.145, 0.624, -9.193], [-6.394, 0.622, -9.184], [-3.136, 2.578, -9.181], [-6.397, 2.574, -9.148], [-0.012, 3.227, -7.389], [-0.011, 5.184, -7.353], [-3.168, 5.181, -7.331], [-3.169, 3.227, -7.361], [-6.385, 5.181, -7.319], [-6.386, 3.228, -7.34], [-4.776, 0.633, -6.449], [-7.986, 0.634, -6.444], [-1.587, 0.637, -6.432], [-4.775, 2.591, -6.432], [-7.986, 2.59, -6.43], [-1.586, 2.59, -6.422], [-4.781, -0.0, -4.59], [-4.781, 3.238, -4.608], [-1.592, -0.001, -4.584], [-1.593, 3.238, -4.603], [-7.974, -0.0, -4.589], [-7.976, 3.238, -4.608], [-6.377, 2.599, -3.682], [-6.377, 0.642, -3.682], [-3.188, 2.599, -3.682], [-3.188, 0.642, -3.682], [0.0, 2.599, -3.682], [0.0, 0.642, -3.682], [-3.188, 0.002, -1.841], [-3.188, 3.239, -1.841], [0.0, 0.002, -1.841], [0.0, 3.239, -1.841], [-6.377, 0.002, -1.841], [-6.377, 3.239, -1.841], [-4.783, 2.599, -0.92], [-4.783, 0.642, -0.92], [-1.594, 2.599, -0.92], [-1.594, 0.642, -0.92], [-7.971, 2.599, -0.92], [-7.971, 0.642, -0.92], [-1.594, 0.002, 0.92], [-1.594, 3.239, 0.92], [-7.971, 0.002, 0.92], [-7.971, 3.239, 0.92], [-4.783, 0.002, 0.92], [-4.783, 3.239, 0.92], [-3.188, 2.599, 1.841], [-3.188, 0.642, 1.841], [0.0, 2.599, 1.841], [0.0, 0.642, 1.841], [-6.377, 2.599, 1.841], [-6.377, 0.642, 1.841], [0.0, 0.002, 3.682], [0.0, 3.239, 3.682], [-6.377, 0.002, 3.682], [-6.377, 3.239, 3.682], [-3.188, 0.002, 3.682], [-3.188, 3.239, 3.682], [-1.602, 2.6, 4.578], [-1.594, 0.644, 4.611], [-7.963, 2.597, 4.579], [-7.972, 0.644, 4.595], [-4.782, 2.604, 4.606], [-4.783, 0.643, 4.618], [-7.97, 5.181, 6.401], [-4.775, 5.199, 6.442], [-1.603, 5.195, 6.432], [-1.615, 3.241, 6.428], [-7.948, 3.232, 6.434], [-4.78, 3.242, 6.478], [-6.397, 0.643, 7.338], [0.002, 2.582, 7.257], [-9.551, 0.636, 7.339], [-3.184, 0.657, 7.381], [-6.371, 2.596, 7.4], [-3.187, 2.618, 7.392], [-6.453, 5.198, 9.128], [-0.04, 3.248, 9.064], [-9.509, 5.245, 9.179], [-3.176, 5.262, 9.218], [-6.36, 3.238, 9.251], [-3.154, 3.304, 9.297], [-4.785, 0.73, 10.01], [-1.612, 0.864, 10.012], [-1.47, 2.762, 10.074], [-4.755, 2.75, 10.362], [-7.949, 2.782, 10.344], [-7.961, 0.385, 11.071], [-5.547, 0.162, 11.569], [-0.762, 1.004, 11.698], [-9.583, 3.601, 12.099], [-4.348, 3.649, 12.836], [-4.259, 1.111, 13.18], [-7.527, 1.199, 13.704], [-7.166, 3.79, 13.377], [-1.893, 4.965, 13.512], [-1.888, 2.378, 13.479], [-5.506, 5.007, 14.95], [-5.51, 2.462, 14.959], [-9.745, 1.097, 14.911], [-9.576, 3.684, 14.798], [-7.836, 5.007, 16.241], [-7.828, 2.413, 16.232], [-3.154, 1.114, 15.735], [-3.255, 3.708, 15.652], [-0.973, 4.994, 16.996], [-0.972, 2.412, 16.992], [-5.442, 1.116, 17.207], [-5.461, 3.718, 17.214], [-3.35, 4.971, 18.052], [-3.37, 2.417, 18.039], [-8.74, 1.136, 18.413], [-8.742, 3.717, 18.436], [-6.682, 5.033, 19.286], [-6.638, 2.437, 19.293], [-1.571, 1.092, 19.505], [-1.59, 3.667, 19.522], [-8.912, 5.058, 20.818], [-8.843, 2.449, 20.747], [-4.286, 1.069, 20.112], [-4.322, 3.655, 20.308], [-2.45, 4.984, 21.55], [-2.742, 2.243, 21.866], [-6.647, 1.164, 21.535], [-6.715, 3.845, 21.595]]}, "structure_relaxed_in_r2scan": {"lattice_angstrom": [[0.0, 5.194, 0.0], [-9.565, 0.0, 0.0], [-2.795, 1.016, 38.283]], "species": ["Pt", "Pt", "Pt", "Pt", "Pt", "Pt", "Pt", "Pt", "V", "V", "V", "Ga", "N", "Ga", "N", "N", "Ga", "N", "Ga", "N", "Ga", "Ga", "N", "N", "Ga", "N", "N", "Ga", "Ga", "N", "Ga", "Ga", "N", "Ga", "N", "N", "N", "N", "Ga", "Ga", "Ga", "Ga", "N", "Ga", "N", "Ga", "N", "Ga", "N", "Ga", "N", "Ga", "N", "Ga", "N", "Ga", "N", "Ga", "N", "Ga", "N", "Ga", "N", "Ga", "N", "Ga", "N", "Ga", "N", "Ga", "N", "Ga", "N", "Ga", "N", "Ga", "N", "Ga", "N", "Ga", "N", "Ga", "N", "Ga", "N", "Ga", "N", "Ga", "N", "Ga", "Ga", "Ga", "N", "N", "N", "N", "Ga", "N", "N", "Ga", "Ga", "Ga", "N", "Ga", "Ga", "N", "N", "N", "N", "V", "Ga", "Ga", "Pt", "V", "V", "Pt", "Pt", "Pt", "Pt", "Pt", "Pt", "Pt", "V", "V", "V", "V", "Pt", "Pt", "Pt", "Pt", "Pt", "Pt", "Pt", "Pt", "V", "V", "V", "V", "Pt", "Pt", "Pt", "Pt", "Pt", "Pt", "Pt", "Pt", "V", "V", "V", "V"], "cartesian_positions_angstrom": [[-7.367, 2.496, -15.624], [-1.773, 4.155, -15.641], [-2.05, 1.518, -15.217], [-7.574, -0.048, -15.074], [-4.98, 1.141, -14.849], [-9.456, 3.182, -13.886], [-3.487, 3.384, -13.762], [-6.267, 3.401, -13.436], [-9.541, 0.487, -13.111], [-3.193, 0.446, -13.045], [-6.342, 0.559, -12.735], [-1.611, 2.779, -12.177], [-1.555, 0.636, -12.048], [-8.04, 2.736, -11.964], [-8.061, 0.686, -11.92], [-4.7, 0.676, -11.814], [-4.697, 2.677, -11.798], [-1.598, 3.239, -10.203], [-1.59, 5.192, -10.173], [-7.988, 3.253, -10.091], [-7.991, 5.196, -10.09], [-4.766, 5.183, -10.016], [-4.765, 3.251, -9.98], [-0.025, 0.647, -9.207], [-0.032, 2.602, -9.227], [-3.145, 0.644, -9.181], [-6.393, 0.646, -9.175], [-3.135, 2.596, -9.181], [-6.398, 2.598, -9.171], [-0.011, 3.239, -7.373], [-0.01, 5.195, -7.364], [-3.168, 5.193, -7.343], [-3.168, 3.24, -7.342], [-6.385, 5.194, -7.336], [-6.386, 3.241, -7.336], [-4.777, 0.642, -6.442], [-7.983, 0.643, -6.438], [-1.586, 0.644, -6.425], [-4.777, 2.6, -6.441], [-7.985, 2.6, -6.439], [-1.585, 2.598, -6.425], [-4.781, 0.002, -4.599], [-4.782, 3.239, -4.6], [-1.592, 0.0, -4.592], [-1.592, 3.24, -4.592], [-7.974, 0.001, -4.598], [-7.974, 3.239, -4.599], [-6.377, 2.599, -3.682], [-6.377, 0.642, -3.682], [-3.188, 2.599, -3.682], [-3.188, 0.642, -3.682], [0.0, 2.599, -3.682], [0.0, 0.642, -3.682], [-3.188, 0.002, -1.841], [-3.188, 3.239, -1.841], [0.0, 0.002, -1.841], [0.0, 3.239, -1.841], [-6.377, 0.002, -1.841], [-6.377, 3.239, -1.841], [-4.783, 2.599, -0.92], [-4.783, 0.642, -0.92], [-1.594, 2.599, -0.92], [-1.594, 0.642, -0.92], [-7.971, 2.599, -0.92], [-7.971, 0.642, -0.92], [-1.594, 0.002, 0.92], [-1.594, 3.239, 0.92], [-7.971, 0.002, 0.92], [-7.971, 3.239, 0.92], [-4.783, 0.002, 0.92], [-4.783, 3.239, 0.92], [-3.188, 2.599, 1.841], [-3.188, 0.642, 1.841], [0.0, 2.599, 1.841], [0.0, 0.642, 1.841], [-6.377, 2.599, 1.841], [-6.377, 0.642, 1.841], [0.0, 0.002, 3.682], [0.0, 3.239, 3.682], [-6.377, 0.002, 3.682], [-6.377, 3.239, 3.682], [-3.188, 0.002, 3.682], [-3.188, 3.239, 3.682], [-1.601, 2.599, 4.589], [-1.594, 0.645, 4.594], [-7.965, 2.599, 4.596], [-7.972, 0.646, 4.582], [-4.782, 2.603, 4.618], [-4.783, 0.645, 4.602], [-7.971, 5.192, 6.408], [-4.779, 5.203, 6.445], [-1.6, 5.199, 6.434], [-1.611, 3.248, 6.416], [-7.953, 3.242, 6.434], [-4.778, 3.247, 6.469], [-6.394, 0.656, 7.323], [-0.006, 2.592, 7.286], [-9.555, 0.648, 7.323], [-3.186, 0.662, 7.351], [-6.372, 2.608, 7.414], [-3.177, 2.618, 7.397], [-6.475, 5.226, 9.134], [-0.06, 3.268, 9.077], [-9.482, 5.262, 9.177], [-3.172, 5.256, 9.2], [-6.344, 3.256, 9.246], [-3.139, 3.297, 9.263], [-4.774, 0.723, 10.01], [-1.609, 0.892, 9.974], [-1.464, 2.808, 10.134], [-4.728, 2.742, 10.331], [-7.931, 2.828, 10.396], [-7.967, 0.438, 11.075], [-5.537, 0.132, 11.564], [-0.81, 0.953, 11.665], [-9.561, 3.644, 12.149], [-4.371, 3.556, 12.768], [-4.298, 1.024, 13.219], [-7.582, 1.091, 13.679], [-7.121, 3.686, 13.238], [-1.94, 4.929, 13.493], [-1.948, 2.348, 13.358], [-5.57, 4.883, 14.916], [-5.569, 2.422, 14.908], [-9.826, 1.048, 14.895], [-9.704, 3.611, 14.831], [-7.888, 4.938, 16.172], [-7.869, 2.354, 16.155], [-3.106, 1.055, 15.763], [-3.292, 3.647, 15.646], [-0.988, 4.934, 17.027], [-0.985, 2.353, 17.014], [-5.505, 1.042, 17.143], [-5.517, 3.639, 17.18], [-3.414, 4.934, 18.056], [-3.416, 2.36, 18.055], [-8.651, 1.076, 18.366], [-8.67, 3.642, 18.419], [-6.605, 4.95, 19.333], [-6.564, 2.352, 19.353], [-1.522, 1.049, 19.485], [-1.56, 3.63, 19.489], [-8.888, 4.976, 20.777], [-8.833, 2.369, 20.718], [-4.222, 1.058, 20.168], [-4.253, 3.643, 20.303], [-2.337, 4.955, 21.57], [-2.597, 2.269, 21.845], [-6.626, 1.062, 21.578], [-6.683, 3.77, 21.658]]}}], "notes_on_the_results": {"notes": ["the search could add or remove atoms at the chemical potentials given, as if from a reservoir, and the interface energy includes what that gained; had the two crystals been their only source, with pure elements left over, the same cells would give 2.09 J/m², or less if those elements reacted in turn"]}, "run_times": ["structure search with the learned potential PET-MAD, 2 runs (144 to 150 atoms): 806 to 857 s each on 16 vCPUs (AMD EPYC).", "r²SCAN relaxation in our DFT code, 2 runs (144 to 150 atoms): 232 to 627 s each on 16 vCPUs (AMD EPYC).", "r²SCAN single point in our DFT code (144 atoms): 581 s on 16 vCPUs (Intel Xeon).", "r²SCAN single point in our DFT code (150 atoms): 366 s on 16 vCPUs (AMD EPYC)."]}